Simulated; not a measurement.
{"material": "amorphous SiO₂/largely crystalline HfO₂ with an oxide layer of Ho", "family": "dipole layers between amorphous silica and largely crystalline hafnia", "design": {"dopant": "Ho", "codopant": null, "share": 50}, "added_cations_1e14_per_cm2": {"Ho": 7.26}, "method": "Learned potentials made this structure. NEP89 quenched the two films, and PET-MAD relaxed them, and then, with every mass set to 25 u, melted the middle of the stack at 5000 K, held it at 3200 K for 4.5 ps, cooled it to 1400 K in 9 ps and then to 100 K, and relaxed it. r²SCAN in our DFT code at 500 eV (PAW, Γ point, dipole correction) then relaxed it for up to 12 steps, towards 0.12 eV/Å. Atoms tagged 0 stayed where the potentials put them, and those tagged 2 moved as one body. The undoped stacks' and crystalline oxides' values were calculated beforehand in our DFT code, with the same PAW files. A threshold shift is the vacuum step of a blank, which is the same stack with a layer of HfO₂, less this stack's. The learned potential is poor for open 4f shells, so it melted Y in place of Ho, and only the DFT relaxation tells the two apart. There Ho is trivalent, with its 4f electrons held in the core, so their levels are left out of the gap.", "check_against_measurements": "This method missed its check: for six elements, differences between mean shifts were 0.32 V off, where 0.25 was allowed and predicting no change gives 0.44. That supports a large change's direction, and not its size. The other quantities are unchecked. No measured shift was compared for Ho.", "limits": "There is no silicon channel, gate metal or fixed charge, and the layer was put at the interface by hand. The potentials have no explicit long-range electrostatics. PET-MAD's energies favour large dipoles more than r²SCAN's do, so it probably exaggerates differences between layers. The slab's free faces can set its gap. The melt's height is fixed by an assumed volume for each oxide, which the added thickness mostly repeats.", "note": "This is one small glass. Its step scatters from glass to glass by 0.6 to 1.2 V, depending on the layer, so only the mean of many is a prediction. A state's shares are as our DFT code divides it among the atoms, and another division would give other shares.", "caution": "Some of these results are doubtful; see the notes after them.", "zero_of_the_shifts": "The blank only adds HfO₂ to HfO₂, which should shift nothing, yet its vacuum step lies 0.26 ± 0.05 V from that of the stack with no layer, for an unknown cause. So the zero of these shifts is unsure by about that much, and those from the blank were mostly more negative than the measured ones.", "threshold_shift_of_all_cells_V": {"mean": -0.288, "standard_error": 0.065, "cells": 128, "mean_from_the_stack_with_no_layer": -0.023}, "r2SCAN": {"vacuum_step_hafnia_less_silica_eV": -1.352, "slab_gap_eV": 4.118, "highest_filled_state_shares": {"O": 0.96, "Si": 0.02, "Hf": 0.0, "Ho": 0.01}, "lowest_empty_state_shares": {"O": 0.42, "Si": 0.0, "Hf": 0.56, "Ho": 0.02}, "threshold_shift_V": -0.266, "largest_force_left_eV_per_angstrom": 0.036, "dopants": {"Ho": {"effective_coordination_number": 5.26, "oxygen_bond_angstrom": 2.243, "share_of_its_oxygens_on_Si": 0.57, "share_of_its_oxygens_on_Hf": 0.47}}, "Si_O_Si_bridges": 41, "oxygens_on_one_Si": 14, "O_O_bonds": 0}, "structure_from_the_learned_potentials": {"cell_angstrom": [10.5, 10.5, 29.0], "elements": "O O O O Si O Si O O O O O Si O O Si Si Si O Si Si O O O Si O Si O O Si O O O Si O O O O O Si Si O O Si O O O O O Si Si O O O O O O Si Si O Si O O O Si Si O O Si O O Si O O Hf Hf O O O O O O O O O Hf Hf O Hf O Hf Hf Hf Hf O O Hf O Hf O O O O O O O O Hf Hf O Hf Hf Hf O O O Hf O O O O O O Hf O Hf O O O O O O Hf Hf O O O Hf O O O O Hf Hf O O O O O Ho O Ho Ho Ho O O Ho Ho O Ho O O Ho O", "tags": "10110000110111101011100100001110110111110001000101110100000011100101001011211212112221121211122221221211121222221122222121121111121221211112221211111111111111111111", "positions_angstrom": [[2.783, 6.11, 10.812], [8.443, 6.073, 7.813], [5.06, 5.033, 10.047], [5.836, 0.111, 11.969], [9.724, 2.888, 8.295], [2.887, 0.908, 7.999], [4.263, 3.494, 6.967], [10.034, 6.24, 5.803], [0.647, 8.883, 10.219], [10.393, 8.846, 15.127], [4.219, 4.968, 6.3], [8.575, 6.248, 10.392], [3.371, 1.849, 9.231], [3.951, 6.54, 13.182], [9.166, 5.95, 12.86], [7.697, 0.242, 5.824], [2.126, 2.734, 11.853], [8.454, 5.959, 6.18], [8.731, 1.776, 12.513], [4.614, 6.324, 14.768], [2.686, 5.717, 12.395], [3.634, 6.554, 8.162], [2.22, 6.694, 5.998], [0.262, 0.561, 11.504], [1.938, 1.7, 6.913], [7.77, 4.581, 5.59], [6.352, 8.117, 6.084], [4.83, 7.526, 5.94], [7.418, 4.19, 9.258], [5.872, 0.798, 10.51], [6.993, 4.682, 11.793], [3.028, 2.708, 6.211], [8.897, 8.825, 8.979], [8.656, 5.248, 9.145], [8.655, 2.882, 7.107], [9.442, 2.078, 9.765], [4.71, 1.427, 14.409], [1.418, 6.074, 13.338], [0.475, 2.997, 12.048], [9.854, 1.891, 11.349], [7.491, 9.409, 8.467], [9.236, 10.458, 5.381], [0.541, 7.594, 7.898], [0.238, 9.417, 11.71], [6.641, 9.567, 5.352], [3.904, 3.24, 8.559], [10.012, 4.357, 8.929], [6.768, 10.23, 9.684], [6.643, 8.289, 7.667], [4.085, 6.379, 9.788], [6.312, 4.062, 10.44], [1.363, 9.185, 12.814], [7.672, 0.173, 7.458], [9.349, 9.183, 12.514], [0.144, 10.117, 7.666], [0.609, 8.67, 5.497], [5.844, 3.1, 6.796], [0.024, 8.908, 8.746], [0.727, 7.261, 6.298], [7.322, 1.73, 5.272], [7.904, 6.053, 11.873], [2.287, 2.418, 10.283], [4.793, 7.678, 10.394], [1.306, 0.767, 5.741], [0.179, 10.134, 6.035], [3.373, 0.635, 13.89], [0.671, 2.4, 7.714], [7.072, 7.298, 12.468], [3.73, 6.478, 6.564], [7.495, 7.1, 5.538], [4.387, 0.835, 9.922], [7.357, 3.101, 6.179], [8.037, 7.968, 16.698], [0.078, 0.027, 17.956], [7.511, 7.125, 23.3], [0.061, 3.585, 19.472], [10.263, 7.31, 17.962], [8.659, 1.875, 23.728], [6.364, 3.334, 17.599], [8.985, 3.627, 21.915], [7.871, 0.055, 17.339], [10.244, 8.912, 20.03], [3.408, 5.372, 23.725], [1.011, 3.622, 21.722], [0.972, 8.875, 23.68], [1.13, 0.002, 19.66], [9.043, 5.824, 17.262], [8.66, 8.873, 23.728], [6.218, 3.43, 19.55], [6.259, 3.627, 21.715], [3.726, 9.218, 18.264], [6.363, 9.003, 16.39], [1.017, 7.138, 19.591], [7.511, 3.625, 23.301], [3.414, 8.879, 23.724], [6.218, 8.877, 23.669], [4.85, 8.877, 22.194], [9.204, 3.798, 17.965], [10.102, 8.876, 22.206], [3.414, 1.876, 23.724], [3.247, 6.288, 15.675], [3.73, 3.625, 21.907], [5.419, 4.975, 14.834], [2.686, 0.572, 18.543], [10.442, 1.729, 20.114], [3.735, 7.126, 21.915], [8.672, 5.735, 15.354], [4.85, 1.877, 22.194], [7.514, 0.124, 23.301], [0.97, 1.877, 23.682], [10.102, 1.876, 22.207], [2.264, 3.624, 23.304], [6.442, 0.168, 19.482], [5.494, 7.686, 14.954], [8.983, 7.128, 21.909], [6.214, 5.376, 23.672], [2.264, 7.125, 23.305], [6.261, 7.124, 21.713], [1.013, 7.128, 21.721], [5.318, 5.318, 19.996], [3.734, 0.128, 21.908], [1.499, 3.414, 18.254], [6.183, 2.43, 10.684], [2.268, 0.125, 23.306], [5.38, 10.382, 17.722], [6.213, 7.134, 19.485], [7.616, 1.858, 19.31], [3.082, 3.286, 16.276], [5.111, 1.874, 20.032], [0.966, 5.38, 23.673], [5.307, 7.765, 17.781], [8.656, 5.378, 23.724], [4.848, 5.375, 22.196], [2.286, 4.998, 16.994], [6.218, 1.878, 23.668], [5.054, 8.983, 20.074], [10.333, 5.471, 20.091], [9.16, 9.086, 18.122], [7.27, 2.254, 15.396], [8.987, 0.125, 21.915], [1.012, 0.124, 21.725], [6.262, 0.125, 21.715], [8.263, 2.06, 17.08], [10.098, 5.379, 22.2], [0.518, 5.186, 16.221], [2.779, 1.484, 12.618], [7.634, 6.044, 18.671], [2.87, 8.944, 16.588], [3.771, 9.582, 13.69], [10.28, 4.738, 14.165], [7.569, 8.928, 19.404], [2.05, 8.244, 14.709], [10.388, 0.241, 14.186], [8.571, 7.827, 14.234], [10.003, 1.798, 15.9], [2.361, 6.094, 18.64], [1.637, 1.592, 16.853], [5.21, 3.127, 15.782], [2.837, 4.077, 12.433], [5.214, 8.445, 12.354], [2.035, 0.646, 14.884], [2.27, 8.748, 19.633], [6.9, 1.072, 13.608], [7.215, 9.699, 14.625]]}, "structure_after_r2SCAN": {"cell_angstrom": [10.5, 10.5, 29.0], "elements": "O O O O Si O Si O O O O O Si O O Si Si Si O Si Si O O O Si O Si O O Si O O O Si O O O O O Si Si O O Si O O O O O Si Si O O O O O O Si Si O Si O O O Si Si O O Si O O Si O O Hf Hf O O O O O O O O O Hf Hf O Hf O Hf Hf Hf Hf O O Hf O Hf O O O O O O O O Hf Hf O Hf Hf Hf O O O Hf O O O O O O Hf O Hf O O O O O O Hf Hf O O O Hf O O O O Hf Hf O O O O O Ho O Ho Ho Ho O O Ho Ho O Ho O O Ho O", "tags": "10110000110111101011100100001110110111110001000101110100000011100101001011211212112221121211122221221211121222221122222121121111121221211112221211111111111111111111", "positions_angstrom": [[2.817, 6.071, 10.732], [8.443, 6.073, 7.813], [5.101, 5.008, 10.02], [5.844, 0.07, 11.923], [9.724, 2.888, 8.295], [2.887, 0.908, 7.999], [4.263, 3.494, 6.967], [10.034, 6.24, 5.803], [0.718, 8.849, 10.179], [10.544, 8.796, 15.08], [4.219, 4.968, 6.3], [8.566, 6.257, 10.331], [3.371, 1.85, 9.217], [4.1, 6.47, 13.018], [9.319, 5.879, 12.712], [7.697, 0.242, 5.824], [2.213, 2.698, 11.83], [8.454, 5.959, 6.18], [8.832, 1.705, 12.462], [4.781, 6.254, 14.583], [2.787, 5.691, 12.308], [3.634, 6.554, 8.162], [2.22, 6.694, 5.998], [0.383, 0.546, 11.431], [1.938, 1.7, 6.913], [7.77, 4.581, 5.59], [6.352, 8.117, 6.084], [4.83, 7.526, 5.94], [7.437, 4.151, 9.22], [5.865, 0.789, 10.488], [7.066, 4.638, 11.753], [3.028, 2.708, 6.211], [8.902, 8.844, 9.002], [8.655, 5.231, 9.12], [8.655, 2.882, 7.107], [9.487, 2.07, 9.761], [4.884, 1.294, 14.302], [1.542, 6.092, 13.258], [0.563, 2.945, 12.083], [9.947, 1.856, 11.318], [7.491, 9.409, 8.467], [9.236, 10.458, 5.381], [0.541, 7.594, 7.898], [0.346, 9.409, 11.653], [6.641, 9.567, 5.352], [3.904, 3.24, 8.559], [10.012, 4.357, 8.929], [6.755, 10.219, 9.667], [6.643, 8.289, 7.667], [4.135, 6.363, 9.753], [6.346, 4.036, 10.413], [1.46, 9.185, 12.762], [7.672, 0.173, 7.458], [9.464, 9.174, 12.459], [0.144, 10.117, 7.666], [0.609, 8.67, 5.497], [5.844, 3.1, 6.796], [0.024, 8.908, 8.746], [0.727, 7.261, 6.298], [7.322, 1.73, 5.272], [7.99, 5.996, 11.826], [2.276, 2.42, 10.252], [4.867, 7.64, 10.37], [1.306, 0.767, 5.741], [0.179, 10.134, 6.035], [3.529, 0.545, 13.768], [0.671, 2.4, 7.714], [7.206, 7.249, 12.445], [3.73, 6.478, 6.564], [7.495, 7.1, 5.538], [4.382, 0.839, 9.913], [7.357, 3.101, 6.179], [8.249, 7.841, 16.44], [0.355, -0.045, 17.66], [7.799, 7.032, 23.017], [0.274, 3.493, 19.231], [10.514, 7.209, 17.688], [8.947, 1.782, 23.445], [6.58, 3.273, 17.338], [9.273, 3.533, 21.632], [8.129, -0.027, 17.065], [10.487, 8.831, 19.728], [3.697, 5.278, 23.443], [1.299, 3.529, 21.44], [1.26, 8.781, 23.398], [1.369, -0.087, 19.385], [9.28, 5.716, 17.035], [8.948, 8.78, 23.446], [6.472, 3.357, 19.28], [6.548, 3.534, 21.433], [3.957, 9.139, 18.04], [6.569, 8.886, 16.194], [1.267, 7.054, 19.314], [7.8, 3.532, 23.019], [3.703, 8.785, 23.442], [6.507, 8.783, 23.387], [5.139, 8.784, 21.912], [9.422, 3.709, 17.737], [10.391, 8.782, 21.923], [3.702, 1.782, 23.441], [3.417, 6.217, 15.478], [4.019, 3.532, 21.624], [5.605, 4.917, 14.637], [2.937, 0.503, 18.309], [10.698, 1.627, 19.836], [4.023, 7.033, 21.632], [8.874, 5.614, 15.153], [5.138, 1.784, 21.912], [7.802, 0.031, 23.019], [1.258, 1.784, 23.4], [10.39, 1.783, 21.924], [2.552, 3.531, 23.022], [6.716, 0.07, 19.213], [5.631, 7.629, 14.755], [9.272, 7.035, 21.627], [6.502, 5.283, 23.389], [2.552, 7.032, 23.023], [6.549, 7.031, 21.431], [1.301, 7.035, 21.438], [5.552, 5.228, 19.739], [4.022, 0.035, 21.625], [1.723, 3.346, 18.034], [6.203, 2.409, 10.668], [2.557, 0.032, 23.024], [5.622, 10.291, 17.475], [6.462, 7.034, 19.221], [7.874, 1.781, 19.021], [3.317, 3.201, 16.06], [5.39, 1.782, 19.757], [1.255, 5.286, 23.391], [5.51, 7.649, 17.542], [8.945, 5.285, 23.442], [5.136, 5.282, 21.914], [2.504, 4.896, 16.768], [6.506, 1.785, 23.386], [5.332, 8.903, 19.806], [10.592, 5.39, 19.813], [9.447, 9.002, 17.78], [7.457, 2.161, 15.179], [9.275, 0.032, 21.633], [1.301, 0.031, 21.443], [6.55, 0.031, 21.432], [8.476, 1.991, 16.842], [10.386, 5.285, 21.918], [0.732, 5.071, 16.002], [2.941, 1.458, 12.53], [7.86, 5.91, 18.439], [3.051, 8.855, 16.403], [3.869, 9.48, 13.556], [10.468, 4.658, 13.977], [7.827, 8.823, 19.065], [2.186, 8.169, 14.579], [10.555, 0.178, 14.117], [8.771, 7.749, 14.099], [10.233, 1.785, 15.708], [2.619, 6.019, 18.389], [1.87, 1.544, 16.67], [5.424, 3.058, 15.55], [2.911, 4.051, 12.396], [5.366, 8.39, 12.298], [2.186, 0.566, 14.746], [2.518, 8.666, 19.4], [7.058, 0.927, 13.482], [7.39, 9.568, 14.43]]}, "notes_on_the_results": {"known_limit": "Where our DFT code holds a lanthanide's 4f shell in the core, it uses pslibrary's PAW files with an added f projector. That projector was set by agreement with VASP, so a repeat in VASP isn't wholly independent. "}, "run_times": ["melt and quench of 2 cells with the learned potential PET-MAD, 64 runs (164 atoms): 2,412 to 5,199 s each on 4 vCPUs (AMD EPYC, Intel Xeon).", "r²SCAN relaxation in our DFT code, 128 runs (164 atoms): 117 to 1,041 s each on 16 vCPUs (AMD EPYC, Intel Xeon).", "HSE06 single point in our DFT code, 4 runs (164 atoms): 493 to 879 s each on 16 vCPUs (AMD EPYC, Intel Xeon)."]}